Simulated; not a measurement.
{"step": "Rh(CH2CHCH2)(CO)2* → Rh(CO)2* + CH2CHCH2*", "covered_by": "NH*, 8 in the cell, or 7.5 a nm²", "face": "Rh(211)", "about": "Part of a network of reactions for the thermal atomic layer deposition of Rh on itself. The slab was cut from the crystal at rev-vdW-DF2's lattice (a = 3.811 Å), and is 8.4 Å thick, with its lowest 50% of atoms held. It has (111) terraces three atoms wide, between (100) steps. In rev-vdW-DF2's tests of this slab with Cl, CO and an adatom, a finer k-mesh than the energies' moved an energy of adsorption by up to 0.02 eV (1.3%), a wider cell (where the site was the same) by 0.006 eV (0.4%), and more held layers by 0.03 eV (1.7%), where the percentages are of those energies' mean size. The clean slab has no moment in rev-vdW-DF2, but r²SCAN+rVV10 has a magnetic state that is 2 meV an atom lower, which isn't used.", "method": "Plane-wave PAW DFT in our DFT code. rev-vdW-DF2 made the structures and vibrations, from starts that learned potentials proposed, and r²SCAN+rVV10, optB88-vdW and RPBE are single points on those structures. optB88-vdW is close kin to rev-vdW-DF2, so their agreement shows little. RPBE has no dispersion, so it binds large fragments too weakly, to the slab and to each other. A star marks what is adsorbed. Energies are electronic, with no zero-point energy unless they say so. PET-MAD ran with D3 dispersion. The slab is Rh72, with its lowest 36 atoms held, in a cell of 1.07 nm² by 25 Å, with a dipole correction. Its k-mesh is 2×2 shifted for structures and 3×3 for energies, which are extrapolated from a Gaussian smearing of 0.2 eV. Each energy had a search for lower electronic states. rev-vdW-DF2's also tested for a magnet, and the other methods have spin only where it found one. In a bond or a structure the slab's atoms are marked (s) and the layer's (l), and z is from the slab's highest atom under the layer alone. Atoms count as bonded within 1.22 times the sum of their covalent radii plus 0.1 Å, and hollows of different stacking aren't told apart. Wavenumbers are with the slab held still, so by the reduced mass the stretch of a bond to one of its atoms is too low, by up to about half where that atom is much the lighter. The layer is held still too, so the stretch of a heavy atom's bond to one of its light atoms can be several times too low. The layer's copies are spectators, and whatever the equation names is added to them. Every structure has that same count, which stay whole on the slab but are arranged anew, and its energy is taken against the layer alone, as its own search arranged it, which needn't be the lowest way. What is added can squeeze the spectators into the rest of a small cell, which can cost more than on a wide face at this coverage. Only a metal atom that is added, bare or in a complex, may bond to spectators, and not if one of its ligands is their like. Any other bond to one counts as another species, and so as another step. Whether such a layer would form, or last at a process's temperature, isn't tested here. Each reactant and product is at its lowest found, in a cell of its own with the whole layer. But Rh(CH2CHCH2)(CO)2* was sought by landing the free molecule, so a lower form may lie behind a barrier. A path may pass through such a form, and the values still count from the given one.", "the_layer_alone_in_rev-vdW-DF2": {"copies_by_their_bonds": {"N to 3 Rh": 4, "N to 4 Rh": 4}}, "search": "The learned potential PET-MAD began 32 scans, tried tops in 96 further arrangements of the spectators, and refined the lowest. A further search put DFT's top on the clean face among the spectators. DFT tried only the lowest few paths, and a lower one may exist. Moves between sites, of the spectators too, are taken to be faster than the step.", "known_errors": ["Against 15 barriers of small molecules on Ru, Rh, Ir and NiAl, derived from measurements (three are those of functionals that match molecular beams, one of them RPBE), the mean absolute error was 0.41 eV (46% of the mean size) in rev-vdW-DF2, 0.50 (55%) in r²SCAN+rVV10, 0.35 (39%) in optB88-vdW and 0.16 (18%) in RPBE. On average rev-vdW-DF2 put the 7 from the gas 0.56 eV (77%) too low, the 5 splittings on the surface 0.29 eV (31%) too low and the 3 recombinations 0.28 eV (22%) too high. In rev-vdW-DF2, 29 differences between them of over 0.2 eV (0.87 on average) were 58% off, and 86% had the right sign. So rev-vdW-DF2 missed our pass mark (0.2 eV and 25%, with differences under 50% off and 85% right in sign). RPBE met it. Trends between faces are barely tested. No measured case had a halogen, a precursor or a large ligand, or was on Mo or a silicide.", "In all 26 whole reactions that were checked against tabulated enthalpies (of metal halides, carbonyls and RuO₄), all four methods put the way from the gaseous precursor to the film too far uphill, by a mean 1.6 to 1.9 eV a molecule (47% to 57% of the mean size). Their spread doesn't show this error, and how it's shared among the steps is unknown.", "That check is of clean faces. Among spectators only two values were checked, water's binding among O on Ru and CO's barrier to burning among O on Rh (with 0.44 of a layer, against the measured 0.5), and the mean absolute error was 0.18 eV (20% of the mean size) in rev-vdW-DF2, 0.33 (37%) in r²SCAN+rVV10, 0.18 (21%) in optB88-vdW and 0.27 (30%) in RPBE. These are too few for a pass.", "A lower arrangement may exist. A fragment that is no step's reactant has seldom had such a start.", "Of 161 random states and tops on covered faces, a search twice as long from another seed found one lower by over 0.1 eV for 29 (18%), by 1.12 eV at most, and only a higher one for 25. It found one for 1 of the 2 that had none.", "In 14 random cases with no spin in the narrower cells, VASP's r²SCAN+rVV10 gave the saddles' heights over their two ends within 0.008 eV of this program's on average (1.0% of their mean size), and 0.04 eV at worst."], "outcome": "The top is a saddle that was converged on DFT's forces, with a negative curvature along its mode. DFT relaxations from its two sides gave the structures before and after it. Those could stop at 0.05 eV/Å, so either may be a shelf and no true minimum.", "top_above_the_reactants_eV": {"covered": {"rev-vdW-DF2": 0.45, "r²SCAN+rVV10": 0.48, "optB88-vdW": 0.42, "RPBE": 0.31, "range": "0.17 eV, 41% of their mean size (0.06 eV without RPBE)"}, "clean": {"rev-vdW-DF2": 0.04, "r²SCAN+rVV10": 0.09, "optB88-vdW": -0.03, "RPBE": -0.15}}, "top_above_the_free_molecule_eV": {"covered": {"rev-vdW-DF2": -1.76, "r²SCAN+rVV10": -2.24, "optB88-vdW": -1.73, "RPBE": 0.3, "range": "2.54 eV, 168% of their mean size (0.51 eV without RPBE)", "signs": "differ, but only by RPBE's"}, "clean": {"rev-vdW-DF2": -4.26, "r²SCAN+rVV10": -4.81, "optB88-vdW": -4.2, "RPBE": -2.45}}, "rise_of_the_top_from_the_clean_face_eV": {"rev-vdW-DF2": 2.5, "r²SCAN+rVV10": 2.57, "optB88-vdW": 2.47, "RPBE": 2.75, "range": "0.28 eV, 11% of their mean size (0.10 eV without RPBE)", "signs": "agree"}, "entrance": "PET-MAD pressed the molecule through the layer onto the slab and lifted it off in several ways, and DFT relaxed only the highest point of the lowest one or two, with the height of its centre held and springs that keep its bonds from stretching far, which can raise it. A point whose layer then moved by over 0.8 Å is passed over, so the easiest way in may be lower. It lay 3.2 Å from the slab, and at -0.32 eV against the free molecule in rev-vdW-DF2. So no clear barrier over the gas was seen, but the potential may hide one further in.", "rates": {"about": "By transition-state theory, at kT/h over the highest in free energy of the top and the two sides, with no tunnelling, diffusion or count of equivalent paths. Where two fragments meet, a constant is per site, and is to be multiplied by both coverages. The adsorbate's atoms vibrate harmonically on a rigid slab, with imaginary modes and those under 50 cm⁻¹ raised to that, which understates the entropy of what is loosely bound. They leave out the layer's own vibrations and the entropy of its arrangements. The products apart have no energy here, so no rise to them is counted.", "°C": [200, 300, 400], "forward": {"rev-vdW-DF2_zero_point_change_to_the_top_eV": -0.01, "rev-vdW-DF2_prefactor_over_the_top_at_300_°C_per_s": "1.7e+13", "log10_rate_constant_per_s": {"rev-vdW-DF2": [8.5, 9.4, 10.0], "r²SCAN+rVV10": [8.2, 9.1, 9.7], "optB88-vdW": [8.8, 9.6, 10.2], "RPBE": [10.0, 10.6, 11.0], "range": [1.8, 1.5, 1.3], "range_without_RPBE": [0.6, 0.5, 0.5]}}, "from_the_gas": {"about": "Of an ideal gas that is trapped at every collision, and then either leaves or takes this step, on 15 sites a nm². It assumes a free way to where the path begins, which may be a ready hole in the layer, so the real chance may be orders of magnitude lower.", "collisions_per_site_and_s_at_10_Pa": [5700.0, 5200.0, 4800.0], "log10_chance_per_collision_if_the_way_in_is_free": {"rev-vdW-DF2": [0.0, 0.0, 0.0], "r²SCAN+rVV10": [0.0, 0.0, 0.0], "optB88-vdW": [0.0, 0.0, 0.0], "RPBE": [-10.1, -9.5, -9.0], "range": [10.1, 9.5, 9.0], "range_without_RPBE": [0.0, 0.0, 0.0]}}}, "in_rev-vdW-DF2": {"apart": {"Rh(CH2CHCH2)(CO)2*": "Rh to 5 Rh; C to 1 Rh (×4)"}, "along_the_path": {"before": {"eV_against_the_top_on_the_structures_mesh": -0.21, "parting_Rh1–C7_Å": 2.19, "bonded": "Rh to 5 Rh; C to 1 Rh (×3)"}, "top": {"eV_against_the_top_on_the_structures_mesh": 0.0, "parting_Rh1–C7_Å": 2.53, "bonded": "Rh to 5 Rh; C to 1 Rh (×4)"}, "after": {"eV_against_the_top_on_the_structures_mesh": -0.52, "parting_Rh1–C7_Å": 3.56, "bonded": "Rh to 5 Rh; C to 1 Rh (×4)"}}, "at_the_top": {"bonds_to_the_slab_Å": {"Rh1–Rh(s)": [2.65, 2.72, 2.76, 2.79, 2.81], "C2–Rh(s)": [2.12], "C5–Rh(s)": [2.18], "C7–Rh(s)": [2.51], "C12–Rh(s)": [2.03]}, "own_bonds_Å": {"C2–C5": 1.47, "Rh1–C7": 2.53, "C5–C7": 1.43, "Rh1–C10": 1.84, "C10–O11": 1.17, "Rh1–C12": 1.94, "C12–O13": 1.2}, "bader_charge_e": -0.5, "bader_charges_e": {"Rh1": 0.28, "C2": -0.09, "C5": -0.07, "C7": -0.11, "C10": 0.88, "O11": -1.15, "C12": 0.79, "O13": -1.14}, "work_function_eV": {"the_layer_alone": 3.67, "with_it": 4.18}, "wavenumbers_cm-1": "102i 51 92 99 100 114 122 129 168 225 233 365 380 390 414 447 460 498 504 546 682 723 849 881 943 995 1026 1154 1205 1351 1415 1434 1715 1887 2937 3017 3022 3034 3128", "to_the_nearest_spectators_Å": ["O13–H(l) 2.15", "O11–H(l) 2.26", "C2–N(l) 2.73"], "structure_Å": "Rh1 0.00 0.00 0.81; C2 0.62 -4.30 2.13; H3 1.45 -4.01 2.79; H4 0.25 -5.31 2.37; C5 -0.45 -3.31 2.04; H6 -1.48 -3.68 2.08; C7 -0.23 -1.95 2.40; H8 0.76 -1.71 2.81; H9 -1.06 -1.41 2.87; C10 1.00 0.92 2.05; O11 1.54 1.46 2.94; C12 -1.80 0.45 1.38; O13 -2.32 1.14 2.21; Rh(s) -1.06 0.72 -1.69; Rh(s) 1.04 -0.98 -1.60; Rh(s) 1.29 1.55 -0.92; Rh(s) -0.36 -2.60 -0.02; Rh(s) -2.44 -0.85 -0.04; Rh(s) 1.56 -4.45 0.23; H(l) -2.76 2.85 0.98; H(l) 2.69 3.26 2.19; N(l) 2.10 -6.23 0.88"}}, "notes": ["On the clean face, the Rh–C distance is already 2.75 Å in the minimum before the saddle, which is past what counts as a bond. ", "Where a top lies below the reactants or the products, the barrier is only the rise to the higher of those."], "run_times": ["a search for a fragment's layers with the learned potential PET-MAD (120 atoms): 2,578 s on 16 vCPUs (AMD EPYC).", "anneals by molecular dynamics, and relaxations with a learned potential, and not DFT (88 atoms): 106 s on one shared H100.", "relaxations with a learned potential, and not DFT (88 atoms): 1 s on one shared H100.", "rev-vdW-DF2 relaxation of a slab in our DFT code, 5 runs (88 atoms): 68 to 131 s each on 16 vCPUs (AMD EPYC).", "rev-vdW-DF2 single point on a slab in our DFT code, with a search for lower electronic states, 3 runs (88 to 101 atoms): 72 to 1,280 s each on 16 vCPUs (AMD EPYC, Intel Xeon).", "a search for a fragment's poses with the learned potential PET-MAD (85 atoms): 1,250 s on 16 vCPUs (AMD EPYC).", "a search for a step's saddles with the learned potential PET-MAD, 3 runs (85 to 101 atoms): 1,182 to 2,077 s each on 16 vCPUs (AMD EPYC, Intel Xeon).", "a search for a fragment's poses among spectators with the learned potential PET-MAD (101 atoms): 1,185 s on 16 vCPUs (AMD EPYC).", "rev-vdW-DF2 search for a saddle and its ends in our DFT code, with the learned potential PET-MAD choosing the steps, 2 runs (101 atoms): 780 to 1,339 s each on 16 vCPUs (Intel Xeon).", "r²SCAN+rVV10 single point on a slab in our DFT code, with a search for lower electronic states, 2 runs (88 to 101 atoms): 161 to 348 s each on 16 vCPUs (AMD EPYC).", "optB88-vdW single point on a slab in our DFT code, with a search for lower electronic states, 2 runs (88 to 101 atoms): 73 to 76 s each on 16 vCPUs (AMD EPYC).", "RPBE single point on a slab in our DFT code, with a search for lower electronic states, 2 runs (88 to 101 atoms): 40 to 64 s each on 16 vCPUs (AMD EPYC).", "rev-vdW-DF2 force constants of an adsorbate by finite differences in our DFT code, 3 runs (101 atoms): 727 to 1,025 s each on 16 vCPUs (AMD EPYC, Intel Xeon)."]}